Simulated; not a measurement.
{"formula": "BaHf(PO4)2", "space_group": "C2/m", "property": "quasiparticle band gap", "method": {"name": "G₀W₀ from r²SCAN, without phonons or spin–orbit coupling, but for the values that name the coupling", "program": "dft", "known_error": "In our tests on 47 oxides of early transition metals, G₀W₀ from r²SCAN was nearly always too wide: by 0.3 eV on average against ten band gaps, and by 1.2 against 37 edges of absorption. With Ti, V or Cr that is probably partly because our basis is incomplete."}, "notes": ["For the gap with spin–orbit coupling, each band edge is moved as the coupling moves it in r²SCAN.", "Excitons absorb light below this gap: by some tens of meV in a covalent semiconductor, by up to several tenths of an eV in an oxide, and by 1 to 4 eV where molecular ions or separate groups, such as NO₂⁻ or VO₄³⁻, hold them.", "The DFT code gives the quasiparticle levels, and our own scripts extrapolate them in plane waves and k-points and interpolate them onto a denser mesh of k-points.", "Coordinates of k are in the reciprocal axes of the conventional cell."], "values": {"band_gap_eV": 8.22, "gap_type": "indirect, but nearly direct", "valence_top_at": "zone-boundary point k = (0, 0, 0.5)", "conduction_bottom_at": "Γ", "least_direct_gap_eV": 8.31, "least_direct_gap_at": "Γ", "numerical_error_eV": 0.09, "quasiparticle_weight_at_valence_top": 0.8, "quasiparticle_weight_at_conduction_bottom": 0.84, "gap_between_the_same_states_in_r²SCAN_eV": 5.62, "gap_between_the_same_states_with_bare_exchange_eV": 16.2, "band_gap_with_spin_orbit_eV": 8.2, "least_direct_gap_with_spin_orbit_eV": 8.29}, "structure": {"cell": {"a": 8.546, "b": 5.313, "c": 7.892, "beta": 93.46}, "sites": [["Ba", "2a", 0, 0, 0], ["Hf", "2c", 0, 0, 0.5], ["P", "4i", 0.3636, 0, 0.719], ["O", "4i", 0.2282, 0, 0.5828], ["O", "4i", 0.313, 0, 0.8991], ["O", "8j", 0.0349, 0.2637, 0.3111]], "relaxed_in": "r²SCAN", "starting_structure": "a calculated one from the Materials Project"}, "ground_state": {"method": "r²SCAN", "program": "dft", "energy_above_hull_meV_per_atom": 0, "band_gap_eV": 5.62, "band_gap_with_spin_orbit_eV": 5.6, "magnetic_order": "none"}, "notes_on_the_results": {"notes": ["On 36 k-points, with the screening and the empty bands cut off at 100 eV, G₀W₀'s gap is an unconverged 7.74 eV. Extrapolating the mesh, from 18 and 36 points, changes that by −0.01 eV. Extrapolating the basis, by runs with harder PAW files and cutoffs of up to 260 eV on a coarser mesh, and by a remainder that is fitted to higher cutoffs in small cells, changes it by +0.49 eV. The numerical error is about ±0.09 eV, mostly from the basis.", "Leaving out phonons usually makes so wide a gap wider than the real one, but G₀W₀ itself can fall short here, and the two errors then partly cancel: against measured gaps with the phonons' narrowing removed, G₀W₀ from r²SCAN was 0.3 eV too narrow in MgO and 0.9 in LiF.", "Spin–orbit coupling changes r²SCAN's gap by under 0.02 eV."]}, "run_times": {"this_property": ["G₀W₀@r²SCAN quasiparticle energies with their ground state, 5 runs (12 atoms): from 7 s (3 k-points, 453 bands, 100 eV screening cutoff) to 42 s (3 k-points, 1,749 bands, 260 eV screening cutoff) on 4 vCPUs (AMD EPYC), summing to 1.7 min.", "G₀W₀@r²SCAN quasiparticle energies with their ground state (12 atoms, 36 k-points, 453 bands, 100 eV screening cutoff): 16 s on 16 vCPUs (AMD EPYC).", "r²SCAN single point with band energies, 2 runs (12 atoms, 48 k-points): 7 s (bands at 2 k-points) and 9 s (bands at 15 k-points) on 4 vCPUs (AMD EPYC).", "r²SCAN+SOC single point with band energies (12 atoms, 48 k-points, with a search for the band edges over many further k-points): 13 s on 16 vCPUs (AMD EPYC).", "Together these used 15 vCPU-minutes."]}}